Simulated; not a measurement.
{"formula": "PuHO", "space_group": "P4/nmm", "property": "refractive index and optical absorption", "method": {"name": "r²SCAN by independent particles, moved to HSE06's gap, without excitons, local fields, phonons or spin–orbit coupling", "program": "dft", "known_error": "We have no test on magnets, and in our tests on 54 other crystals with direct gaps over 1.2 eV, it missed the refractive index measured below the gap by 3% on average."}, "notes": ["Spin–orbit coupling, which is left out, splits a partly filled f shell, and may change the gap and this spectrum markedly.", "The onsets share the error of HSE06's gap. We have no test on such magnets, and in our tests on four magnetic dioxides of actinides HSE06 missed the measured gap by 0.3 eV on average.", "The remaining notes are on the crystal's structure and ground state.", "A partly filled 5f shell has several states in r²SCAN, and a calculation can end in one that is up to 0.1 eV per atom above the lowest, with another gap and another ranking of the magnetic orders.", "r²SCAN puts the filled 5f levels of plutonium too high and the empty ones too low, so the real gap may be much wider than r²SCAN's.", "r²SCAN can choose the wrong magnetic order, or give one to a crystal that really has none."], "caution": "Some of these results are doubtful; see the notes after them.", "structure": {"origin_choice": 2, "cell": {"a": 3.923, "c": 5.48}, "sites": [["Pu", "2c", 0.25, 0.25, 0.2267], ["O", "2a", 0.75, 0.25, 0], ["H", "2b", 0.75, 0.25, 0.5]], "relaxed_in": "r²SCAN", "starting_structure": "a calculated one, made by putting other elements into a structure from the Materials Project or the Crystallography Open Database and relaxing it with the learned potential PET-OMat"}, "values": {"refractive_index_at_long_wavelengths": 2.49, "electronic_permittivity": 6.19, "refractive_index_at_589_nm": 3.18, "refractive_index_at_589_nm_by_polarisation": {"across c": 3.0, "along c": 3.51}, "birefringence_at_long_wavelengths": 0.346, "birefringence_at_589_nm": 1.387, "abbe_number": null, "onset_of_direct_absorption_at_1_per_μm_eV": 2.24, "onset_above_band_gap_eV": 0.02, "onset_of_direct_absorption_at_10_per_μm_eV": 2.24, "direct_absorption_at_589_nm_per_μm": 0, "efficiency_of_an_ideal_solar_cell_0.5_μm_thick_by_direct_absorption_percent": 17.6}, "ground_state": {"method": "r²SCAN", "program": "dft", "energy_above_hull_meV_per_atom": 29, "magnetic_order": "antiferromagnetic"}, "notes_on_the_results": {"notes": ["Every transition is moved up by 1.84 eV, which makes the least direct gap 2.24 eV, as in HSE06. That is also its band gap, to within 0.02 eV.", "The transition across r²SCAN's least direct gap is weak: its Kane energy 2|p|²/m is 0.11 eV, as a mean over polarisations (0.05 across c and 0.23 along c). No transition at that point up to 3.0 eV higher has a mean Kane energy of 1 eV. But absorption is strong just above that gap, so the transition across the least direct gap doesn't describe the edge.", "Some polarisation reaches 1 per μm at 2.24 eV, and at 2.46 eV all of them do, a spread of 0.22 eV.", "Up to 9 eV, the mean ε₂, smoothed by 0.1 eV, has peaks of 6.5 at 2.3 eV, 5.7 at 3.2 eV and 3.9 at 6.6 eV.", "The mean index doesn't rise from 656 nm to 486, where it is 2.86 and 2.47, so it has no Abbe number.", "Sunlight (AM1.5G) offers 10.2 mA/cm² above the band gap of 2.22 eV, of which a film 500 nm thick on a mirror, with no reflection at its front, absorbs 9.9. With only the radiative loss of a perfect absorber with that gap, a film's efficiency would be 17.6%. That is as uncertain as the absorption near the edge.", "The shift exceeds the gap that it corrects, so the strength of the absorption near the edge is uncertain. Where that absorption is strong, the index is uncertain too, even at long wavelengths. In a magnet one shift for all transitions is crude, and those within an ion's own shell, which colour many such crystals, are missing. Its magnetic order, with its orbitals, has less symmetry than the given structure, and so adds to any difference between polarisations. Domains, or warmth, would average that part out. With Pu, spin–orbit coupling could lower the edge by anything from almost nothing to about 1.2 eV, and no value from this spectrum is corrected for that. If p, d or f levels of Pu form a band edge, spin–orbit coupling mixes them, which can brighten a weak or forbidden transition, though not one that parity forbids, and can shrink the spread between polarisations. r²SCAN misplaces the f levels of Pu, so the transitions from or to them are unreliable.", "The order of its spins splits polarisations that the given structure makes alike, so the spread of the onsets is unsure, and the birefringence may owe something to that order.", "The remaining notes are on the crystal's structure and ground state.", "The crystal lies 29 meV per atom above another structure of this formula, one from Alexandria in space group F-43m.", "The ground state's moments on plutonium are the spins alone, without the orbital moments that spin–orbit coupling brings. The real moments on plutonium, and their order, may be quite different, or they may vanish.", "In its magnetic order, a distortion strains the crystal by up to 0.8% and shifts atoms by up to 0.03 Å, which is averaged out in the structure that is given."]}, "run_times": {"this_property": ["HSE06 single point with band energies, 2 runs (12 atoms, 48 k-points, bands at 7 k-points, spin-polarised): 3.9 to 6.8 min each on 16 vCPUs (Intel Xeon).", "PBEsol+U single point, 2 runs (12 atoms, 18 k-points, spin-polarised): 13 to 22 s each on 4 vCPUs (Intel Xeon).", "PBEsol+U search for the lowest filling of the orbitals (12 atoms, 18 k-points, spin-polarised, light settings): 2.0 min on 4 vCPUs (Intel Xeon).", "r²SCAN single point with independent-particle optics, 2 runs (12 atoms, 240 k-points, spin-polarised): 2.0 min (1 k-point for the optics, 63 empty bands) and 7.5 min (85 empty bands, k·p interpolation between the k-points) on 16 vCPUs (Intel Xeon).", "Together these used 5.6 vCPU-hours."]}}